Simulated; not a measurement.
{"subject": "a clean grain boundary", "material": "Nb (bcc)", "boundary": "Σ9 (111)/(-1-15)[1-10] asymmetric tilt boundary", "method": "Plane-wave PAW DFT in our DFT code, at 0 K, without vibrations or spin–orbit coupling. The cell is a periodic bicrystal of 178 atoms, with two equivalent boundaries about 14 Å apart. r²SCAN relaxed its atoms (to 0.01 eV/Å, from a shaken start in place of the program's test for saddles) and its third vector, with the other two held at r²SCAN's bulk lattice. The boundary's energy is the bicrystal's excess over the perfect crystal, on the same k-points in the plane. The work of separation is the energy to part one boundary into two faces in the same repeat, so it has no plastic work and no larger reconstruction. The faces are as the cut leaves them, and may keep part of the boundary. r²SCAN relaxed the faces on a coarser mesh, and their energy is on the bicrystal's. The values in PBEsol and RPBE are single points on r²SCAN's structures, scaled evenly to each method's own bulk volume. The bicrystal's mesh has 30 k-points, a Gaussian smearing of 0.15 eV is extrapolated to none, and the smooth cutoff's middle is 450 eV in r²SCAN, 450 eV in PBEsol and 450 eV in RPBE. The search for lower electronic states was on for these energies.", "search": "Potentials only proposed the structures. 1,684 trials, many with annealing, varied the grains' slide and the boundary's number of atoms, in repeats of up to 2 coincidence cells. Most ran on the learned potential NEP89, and the learned potential PET-MAD ranked the best. The first two searches, which were independent, ended on the same energy. r²SCAN relaxed 5 candidates, and this is the lowest that ended soundly, or the simplest within 0.003 J/m² plus 0.7% of it. The cut is the weakest that the potential found among 126 flat and wavy ones, with the two weakest compared in r²SCAN.", "lab_check": "This sort missed its lab check, of clean boundaries in metals. The median of three of our higher-energy boundaries stood for a polycrystal. The energies were measured hot, and ours are at 0 K. Works of separation are unchecked.", "our_tests": "These are of samples from all our crystals. Of 62 boundaries searched again, about three times as long and from other seeds, 4 fell by 3 to 5% in energy and no other by over 1%. In 30, grains 1.7 times as thick changed the energy by 1.3% on average (at most 6.5%), and the excess volume by 0.03 Å (10% of its mean). Relaxing 13 again, with no symmetry and the program's own tolerances and test for saddles, left 12 within 0.5%, while one grain of the other transformed. On six, VASP's r²SCAN was within 3% of our DFT code's in the work of separation, and in the energy within 4%, or 0.003 J/m² for a twin of 0.02.", "doubts": ["Some of these results are doubtful; see the notes after them."], "geometry": {"disorientation_deg": 38.9, "lower_grain's_directions": {"x": "[1-10]", "y": "[11-2]"}, "r²SCAN_lattice_constants_A": [3.303, 3.303, 3.303], "in_series": ["the misorientation of the (114) twin, on other planes through [1-10], at 35.3° (the plane's inclination to (114))"]}, "boundary_energy_J_m2": {"r²SCAN": 1.306, "PBEsol": 1.389, "RPBE": 1.246}, "work_of_separation_J_m2": {"r²SCAN": 3.75, "PBEsol": 3.95, "RPBE": 3.2}, "agreement": "The methods agree on the sign of the boundary's energy, and span 11% of r²SCAN's value. The methods agree on the sign of the work of separation, and span 20% of r²SCAN's value.", "r²SCAN_plain_faces": {"about": "r²SCAN relaxed the perfect crystal's slab, 14 Å thick or more and in its smallest repeat, at the flat cut on this plane that the potential found weakest. Where the grains' planes differ, it's the mean of their two slabs. The work to those faces is the work of that cleaving less the boundary's energy.", "work_of_cleaving_the_perfect_crystal_J_m2": 5.07, "work_of_separation_to_those_faces_J_m2": 3.76}, "r²SCAN_form": {"about": "A bond joins atoms within 3.99 Å. An atom is disturbed if its nearest shells, of twelve or more atoms, lie, as a root mean square, over a tenth of the shortest bond from their places in either grain. A hole's radius is the distance from its middle to the nearest nucleus. Counts are for one boundary.", "excess_volume_A3_per_A2": 0.18, "repeat_in_coincidence_cells": 2, "repeat's_area_A2": 113.4, "the_boundary's_plane_is": "no mirror or glide plane", "disturbed_atoms_per_nm2": 36.2, "net_bonds_missing_per_nm2": 4.4, "bonds_cut_in_separation_per_nm2": 58.2, "shortest_distances_A": {"bicrystal": {"Nb–Nb": 2.53}, "bulk": {"Nb–Nb": 2.86}}, "roomiest_hole's_radius_A": {"bicrystal": 2.14, "bulk": 1.85}}, "r²SCAN_sites": {"about": "The 12 most disturbed of the boundary's unlike sites, and then the bulk's.", "columns": ["element", "height_over_the_boundary_A", "in_each_repeat", "bonds", "shortest_bond_A", "mean_bond_A", "voronoi_volume_A3", "bader_charge_e"], "rows": [["Nb", -0.07, 1, 14, 2.72, 3.14, 19.0, -0.1], ["Nb", -0.05, 1, 14, 2.71, 3.14, 19.0, -0.07], ["Nb", 0.02, 1, 14, 2.73, 3.14, 19.1, 0.06], ["Nb", -0.31, 1, 13, 2.53, 3.09, 18.8, -0.12], ["Nb", -0.22, 1, 11, 2.57, 2.89, 17.2, -0.31], ["Nb", -0.04, 1, 17, 2.84, 3.29, 20.9, 0.31], ["Nb", -0.09, 1, 12, 2.8, 2.95, 17.8, -0.09], ["Nb", 1.29, 1, 15, 2.8, 3.16, 19.4, 0.18], ["Nb", 1.3, 1, 15, 2.76, 3.15, 19.3, 0.18], ["Nb", -0.29, 1, 13, 2.6, 3.04, 17.8, -0.19], ["Nb", -0.29, 1, 16, 2.8, 3.22, 20.1, 0.23], ["Nb", -0.33, 1, 16, 2.81, 3.22, 20.2, 0.24], ["Nb", "bulk", null, 14, 2.86, 3.05, 18.0, 0.0]]}, "r²SCAN_other_forms": [{"repeat_in_coincidence_cells": 2, "boundary_energy_J_m2": 1.334, "excess_volume_A3_per_A2": 0.16}, {"repeat_in_coincidence_cells": 1, "boundary_energy_J_m2": 1.335, "excess_volume_A3_per_A2": 0.16}], "r²SCAN_structure": {"about": "The relaxed bicrystal, in Cartesian Å. One boundary lies at z = 14.32, and the other at about 0.", "cell": [[9.344, 0.0, 0.0], [2.336, 12.138, 0.0], [-4.46, -0.455, 28.647]], "atoms": ["Nb 5.79 11.39 0.46", "Nb 8.16 2.20 1.16", "Nb 3.49 2.04 1.21", "Nb 1.19 6.01 1.32", "Nb 8.08 10.12 1.33", "Nb 3.47 10.14 1.36", "Nb 5.95 6.02 1.42", "Nb 10.44 8.74 2.10", "Nb 5.75 0.74 2.27", "Nb 1.22 0.78 2.27", "Nb 3.51 4.55 2.34", "Nb 8.21 4.63 2.37", "Nb 5.88 8.83 2.41", "Nb 10.50 11.57 2.78", "Nb 3.51 7.36 2.82", "Nb 8.22 7.37 3.07", "Nb 5.86 3.37 3.18", "Nb 1.14 3.37 3.19", "Nb 5.82 11.48 3.26", "Nb 3.44 10.12 4.08", "Nb 1.20 6.08 4.10", "Nb 8.23 10.13 4.13", "Nb 8.16 2.01 4.14", "Nb 5.84 6.04 4.15", "Nb 3.49 2.03 4.21", "Nb 1.18 8.76 5.00", "Nb 1.12 0.70 5.07", "Nb 5.84 8.73 5.08", "Nb 5.86 0.70 5.10", "Nb 8.19 4.72 5.12", "Nb 3.49 4.72 5.12", "Nb 3.48 7.41 5.92", "Nb 10.54 11.48 5.94", "Nb 8.21 7.41 5.97", "Nb 5.81 11.47 6.01", "Nb 5.84 3.37 6.08", "Nb 1.15 3.36 6.09", "Nb 8.20 10.12 6.90", "Nb 3.49 10.11 6.90", "Nb 5.84 6.07 6.97", "Nb 1.17 6.07 6.97", "Nb 8.19 2.03 7.03", "Nb 3.48 2.02 7.03", "Nb 1.19 8.77 7.85", "Nb 5.84 8.77 7.86", "Nb 5.86 0.67 7.92", "Nb 3.47 4.73 7.97", "Nb 1.14 0.65 7.99", "Nb 8.20 4.72 8.01", "Nb 8.19 7.42 8.82", "Nb 3.49 7.42 8.82", "Nb 5.81 11.44 8.83", "Nb 5.84 3.41 8.85", "Nb 1.22 11.44 8.86", "Nb 1.16 3.38 8.94", "Nb 8.19 10.11 9.72", "Nb 5.84 6.09 9.78", "Nb 3.52 10.13 9.80", "Nb 3.45 2.01 9.80", "Nb 1.14 6.05 9.83", "Nb -1.10 2.01 9.85", "Nb 5.86 0.66 10.67", "Nb 1.19 8.77 10.75", "Nb 5.82 8.77 10.75", "Nb 3.46 4.77 10.87", "Nb 8.16 4.78 11.11", "Nb 1.17 0.56 11.15", "Nb 5.80 3.30 11.52", "Nb 3.47 7.50 11.56", "Nb 8.17 7.59 11.59", "Nb 1.12 11.36 11.66", "Nb 5.93 11.39 11.67", "Nb 1.24 3.40 11.83", "Nb 5.73 6.11 12.51", "Nb -1.13 2.00 12.58", "Nb 3.60 2.02 12.60", "Nb 1.15 6.13 12.62", "Nb 8.19 10.09 12.73", "Nb 3.52 9.94 12.77", "Nb 5.89 0.74 13.48", "Nb 1.04 8.89 14.00", "Nb 6.13 3.60 14.01", "Nb 6.00 8.91 14.03", "Nb 8.06 6.70 14.03", "Nb 3.47 7.12 14.11", "Nb 1.31 1.78 14.24", "Nb 1.92 11.62 14.25", "Nb 5.21 11.60 14.28", "Nb 3.15 4.30 14.28", "Nb -0.28 4.13 14.35", "Nb 8.25 11.21 15.38", "Nb 5.79 6.33 15.43", "Nb 1.20 6.35 15.53", "Nb 4.00 1.69 15.61", "Nb -1.41 1.66 15.63", "Nb 3.55 9.05 15.89", "Nb 8.22 8.58 16.10", "Nb 1.35 3.56 16.46", "Nb 5.88 3.72 16.54", "Nb 1.27 10.80 16.76", "Nb 5.90 10.81 16.78", "Nb 1.26 0.69 16.93", "Nb 3.58 5.89 16.95", "Nb -1.10 5.84 16.96", "Nb 5.93 0.89 17.48", "Nb 5.90 8.12 17.61", "Nb 1.26 8.14 17.62", "Nb -1.00 3.16 17.98", "Nb 3.54 3.15 18.00", "Nb 3.60 10.38 18.31", "Nb 8.25 10.32 18.36", "Nb 1.29 5.47 18.60", "Nb 5.93 5.48 18.62", "Nb -1.06 0.52 18.89", "Nb 3.58 0.49 18.92", "Nb 3.61 7.69 19.16", "Nb -1.07 7.65 19.25", "Nb 1.28 2.69 19.49", "Nb 5.93 2.72 19.57", "Nb 1.26 9.91 19.84", "Nb 5.95 9.89 19.87", "Nb 3.59 4.96 20.15", "Nb -1.04 4.96 20.16", "Nb 1.28 0.03 20.44", "Nb 5.93 -0.01 20.55", "Nb 5.93 7.17 20.82", "Nb 1.29 7.21 20.84", "Nb -1.05 2.25 21.11", "Nb 3.59 2.22 21.16", "Nb 3.63 9.46 21.42", "Nb -1.07 9.43 21.47", "Nb 5.92 4.47 21.74", "Nb 1.29 4.51 21.76", "Nb 1.29 11.69 22.03", "Nb 5.94 11.66 22.14", "Nb -1.08 6.73 22.42", "Nb 3.62 6.72 22.43", "Nb 1.27 1.79 22.72", "Nb 5.96 1.78 22.75", "Nb 1.29 8.96 23.01", "Nb 5.94 8.99 23.09", "Nb -1.06 4.04 23.33", "Nb 3.61 3.99 23.42", "Nb 3.64 11.19 23.66", "Nb -1.07 11.17 23.69", "Nb 1.29 6.21 23.96", "Nb 5.93 6.21 23.99", "Nb -1.04 1.36 24.22", "Nb 3.62 1.31 24.27", "Nb 3.68 8.53 24.58", "Nb -1.13 8.52 24.61", "Nb 5.96 3.55 24.96", "Nb 1.32 3.56 24.97", "Nb 1.29 10.79 25.10", "Nb -1.03 5.84 25.62", "Nb 3.64 5.79 25.64", "Nb 5.96 10.99 25.66", "Nb 1.32 0.87 25.80", "Nb -3.39 0.88 25.82", "Nb 1.34 7.96 26.04", "Nb 5.87 8.12 26.12", "Nb -1.00 3.10 26.48", "Nb 3.66 2.63 26.69", "Nb -0.72 10.02 26.96", "Nb 3.22 9.99 26.97", "Nb 6.02 5.33 27.06", "Nb 1.43 5.35 27.16", "Nb -1.03 0.47 27.20", "Nb -1.84 7.55 28.24", "Nb 4.07 7.38 28.30", "Nb 2.00 0.08 28.30", "Nb -4.05 0.06 28.33", "Nb 5.91 9.90 28.35", "Nb 3.75 4.56 28.47", "Nb -0.84 4.99 28.55", "Nb 1.22 2.77 28.55", "Nb 1.09 8.08 28.57", "Nb -3.16 2.80 28.59"]}, "notes_on_the_results": {"doubts": ["The grains are distorted even in their middles (an atom's neighbours lie up to 0.14 Å from their places), so the two boundaries interact. ", "Its other forms may differ from it only in their grains' thickness.", "In r²SCAN the cleaved cell is spin-polarised."]}, "run_times": ["search for the boundary's low forms, on the learned potential NEP89 (in LAMMPS) and the learned potential PET-MAD, 2 runs: 488 to 501 s each on 16 vCPUs (AMD EPYC).", "r²SCAN relaxation of the bulk, in our DFT code (1 atoms): 16 s on 16 vCPUs (AMD EPYC).", "r²SCAN relaxation of one form of the boundary, with single points of it and of the perfect crystal, in our DFT code, 3 runs (82 to 89 atoms): 519 to 1,615 s each on 16 vCPUs (Intel Xeon).", "r²SCAN relaxation of one form of the boundary, with single points of it and of the perfect crystal, in our DFT code, 2 runs (170 to 178 atoms): 1,008 to 1,037 s each on 32 vCPUs (AMD EPYC, Intel Xeon).", "r²SCAN single points of the bicrystal and the perfect crystal, in our DFT code, 3 runs (86 to 178 atoms): 55 to 177 s each on one H100.", "search for the weakest cut, on the learned potential PET-MAD (178 atoms): 259 s on 16 vCPUs (AMD EPYC).", "r²SCAN relaxation and single point of the cleaved cell, in our DFT code, 3 runs (45 to 178 atoms): 45 to 290 s each on one H100.", "PBEsol relaxation of the bulk, in our DFT code (1 atoms): 12 s on 16 vCPUs (AMD EPYC).", "PBEsol single points of the bicrystal and the perfect crystal, in our DFT code (178 atoms): 109 s on one H100.", "PBEsol single point of the cleaved cell, in our DFT code (178 atoms): 67 s on one H100.", "RPBE relaxation of the bulk, in our DFT code (1 atoms): 12 s on 16 vCPUs (AMD EPYC).", "RPBE single points of the bicrystal and the perfect crystal, in our DFT code (178 atoms): 109 s on one H100.", "RPBE single point of the cleaved cell, in our DFT code (178 atoms): 67 s on one H100.", "search for the perfect crystal's weakest flat cut, on the learned potential PET-MAD (15 atoms): 16 s on 8 vCPUs (Intel Xeon).", "r²SCAN relaxation and single point of the cleaved cell, in our DFT code (15 atoms): 244 s on 8 vCPUs (AMD EPYC)."]}